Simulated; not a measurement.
{"series": "HCN* → CH* + N* on Al₃Sc(111)", "what_changes": "the layer that covers the face", "about": "These values are gathered from the members' own records, and the series may have further members that aren't given here. A pair of members is compared in the methods that have both. The methods disagree on it if two put it in opposite orders, each by more than any stated margin, and it's otherwise too close to tell if one is within that margin. Signs are counted likewise. A percentage is null where the mean size is within the margin. Agreement between methods doesn't show that they're right.", "quantities": [{"quantity": "the top above the free molecule, in eV", "methods_and_checks": ["Plane-wave PAW DFT. rev-vdW-DF2 made the structures and vibrations, from starts that learned potentials proposed, and r²SCAN+rVV10, optB88-vdW and RPBE are single points on those structures. optB88-vdW is close kin to rev-vdW-DF2, so their agreement shows little. RPBE has no dispersion, so it binds large fragments too weakly, to the slab and to each other. A star marks what is adsorbed. Energies are electronic, with no zero-point energy unless they say so. PET-MAD ran with D3 dispersion. A covered cell keeps its whole layer, and no barrier to getting through that is counted. Against 15 barriers of small molecules on Ru, Rh, Ir and NiAl, derived from measurements (three are those of functionals that match molecular beams, one of them RPBE), the mean absolute error was 0.41 eV (46% of the mean size) in rev-vdW-DF2, 0.50 (55%) in r²SCAN+rVV10, 0.35 (39%) in optB88-vdW and 0.16 (18%) in RPBE. On average rev-vdW-DF2 put the 7 from the gas 0.56 eV (77%) too low, the 5 splittings on the surface 0.29 eV (31%) too low and the 3 recombinations 0.28 eV (22%) too high. In rev-vdW-DF2, 29 differences between them of over 0.2 eV (0.87 on average) were 58% off, and 86% had the right sign. So rev-vdW-DF2 missed our pass mark (0.2 eV and 25%, with differences under 50% off and 85% right in sign). RPBE met it. Trends between faces are barely tested. No measured case had a halogen, a precursor or a large ligand, or was on Mo or a silicide. That check is of clean faces. Among spectators only two values were checked, water's binding among O on Ru and CO's barrier to burning among O on Rh (with 0.44 of a layer, against the measured 0.5), and the mean absolute error was 0.18 eV (20% of the mean size) in rev-vdW-DF2, 0.33 (37%) in r²SCAN+rVV10, 0.18 (21%) in optB88-vdW and 0.27 (30%) in RPBE. These are too few for a pass."], "members": [{"member": "none", "rev-vdW-DF2": -1.15, "r²SCAN+rVV10": -1.32, "optB88-vdW": -1.28, "RPBE": -0.18}, {"member": "N*, 14 in the cell, or 12.1 a nm²", "note": "Its own record lists doubts. ", "rev-vdW-DF2": -2.41, "r²SCAN+rVV10": -2.72, "optB88-vdW": -2.61, "RPBE": -1.75}], "agreement": {"margin": 0.05, "all methods but RPBE": {"on_each_member's_sign": {"agree": 2, "disagree": 0}, "on_each_pair's_order": {"agree": 1, "disagree": 0}}, "all methods": {"on_each_member's_sign": {"agree": 2, "disagree": 0}, "on_each_pair's_order": {"agree": 1, "disagree": 0}}, "r²SCAN+rVV10 against rev-vdW-DF2": {"on_each_member's_sign": {"agree": 2, "disagree": 0}, "on_each_pair's_order": {"agree": 1, "disagree": 0}, "mean_difference": -0.24, "mean_absolute_difference_as_percent_of_the_mean_size": 13.5, "mean_absolute_difference_in_changes_between_members_as_percent_of_their_mean_size": 11.1}, "optB88-vdW against rev-vdW-DF2": {"on_each_member's_sign": {"agree": 2, "disagree": 0}, "on_each_pair's_order": {"agree": 1, "disagree": 0}, "mean_difference": -0.165, "mean_absolute_difference_as_percent_of_the_mean_size": 9.3, "mean_absolute_difference_in_changes_between_members_as_percent_of_their_mean_size": 5.6}, "RPBE against rev-vdW-DF2": {"on_each_member's_sign": {"agree": 2, "disagree": 0}, "on_each_pair's_order": {"agree": 1, "disagree": 0}, "mean_difference": 0.815, "mean_absolute_difference_as_percent_of_the_mean_size": 45.8, "mean_absolute_difference_in_changes_between_members_as_percent_of_their_mean_size": 24.6}}}]}